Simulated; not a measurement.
{"formula": "NaPdH3", "space_group": "Pm-3m", "property": "plasma frequency and Fermi velocity", "method": {"name": "r²SCAN", "program": "The DFT code and BoltzTraP2 26.3.1", "known_error": "In our tests on 28 metals, its plasma frequencies missed the measured ones by 13% in the median and were mostly too high, most of all in the magnets Fe and FeSn, at 1.7 and 2.6 times the measured."}, "notes": ["BoltzTraP2 interpolated the bands from 168 irreducible k-points. The sums over the Fermi surface are at 300 K, without spin–orbit coupling. The plasma frequency is Drude's, unscreened. All electrons are taken to have one mean free path λ, which isn't calculated. Correlations that make electrons heavier are left out."], "values": {"plasma_frequency_eV": 6.88, "rms_fermi_velocity_1e5_m_per_s": 12.0, "resistivity_times_mean_free_path_1e-16_ohm_m2": 12.6}, "structure": {"cell": {"a": 3.578}, "sites": [["Na", "1a", 0, 0, 0], ["Pd", "1b", 0.5, 0.5, 0.5], ["H", "3c", 0, 0.5, 0.5]], "relaxed_in": "r²SCAN", "starting_structure": "a calculated one, made by putting other elements into a structure from the Materials Project or the Crystallography Open Database and relaxing it with the learned potential PET-OMat"}, "ground_state": {"method": "r²SCAN", "program": "dft", "energy_above_hull_meV_per_atom": 0, "magnetic_order": "none"}, "notes_on_the_results": {"notes": ["On their own k-mesh, these sums have 0.12 states per eV and atom at the Fermi level."]}, "run_times": {"this_property": ["r²SCAN single point with band energies, 3 runs (5 atoms, 11×11×11 k-mesh): from 3 s (bands at 70 k-points) to 4 s (bands at 320 k-points) on 4 vCPUs (AMD EPYC), summing to 10 s.", "BoltzTraP2, band interpolation and Boltzmann transport, 2 runs (5 atoms, 2 bands): 4 s (70 irreducible k-points) and 4 s (168 irreducible k-points) on 4 vCPUs (AMD EPYC).", "Together these used 72 vCPU-seconds."]}}